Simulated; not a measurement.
{"film": "amorphous InGaZnO₄ of low density (4.75 g/cm³)", "defect": "one added H", "method": "Plane-wave PAW DFT in VASP 6.6.1, with the potentials In_d, Ga_d_GW, Zn, O and H, at 450 eV, in a periodic amorphous cell of about 72 metal atoms, made self-consistent at the one k-point (¼, ¼, ¼). Each run begins with a rough one in PBEsol, which in a charged cell gives a BRMIX warning, as it starts from neutral atoms. Every run is a single point at a structure that r²SCAN relaxed in our DFT code, in a cell that a learned potential had quenched. A defect's structure is a minimum from a search about one site. It needn't be the lowest there, nor its charge the stable one. The cell has one defect for about 100 O, and a uniform background cancels any charge. Its O are matched to the perfect film's by the least movement, which also names any vacant site, and a distance from the defect is from the nearest of that site and its H. r²SCAN and LAK are meta-GGAs, and HSE06 is a screened hybrid. A quadrupole coupling, as NMR sees it, is C_Q = eQV_zz/h, where V_zz is the largest principal value in size of the electric field gradient at the nucleus, with the atoms at rest and no spin. η is that tensor's asymmetry, from 0 to 1, and near 1 the sign of C_Q means little. Q is 2.85783 for ²H, −25.58 for ¹⁷O, 772 for ¹¹⁵In, 107 for ⁷¹Ga and 122 for ⁶⁷Zn, in mb (Pyykkö, Mol. Phys. 116, 1328, 2018), the last good to 8%. The cores are frozen, so their polarisation is left out. The atoms described are any H, any hydroxyl's O, the nearest metal to any H on metal and, where electrons are trapped, the nearby metal or pair of metals whose spheres gain most s electrons in r²SCAN. Beside an H, those must also match the metals that hold the electrons in our DFT code. If that leaves no O or no metal, the most changed one is added, which is that within 4 Å whose 1s level the defect moves most, up or down. In, Ga and Zn count as bonded to O within 2.65, 2.35 and 2.5 Å, and to H within 2.45, 2.2 and 2.25, and H to O within 1.3.", "film's_making": "The film is modelled by 8 cubic, periodic and stoichiometric cells of 168 atoms, with no surface and no hydrogen of their own. A learned potential cooled each from a melt, at 10 K/ps from 1,900 to 700 K, in a swollen box that it then released, which left it less dense, with wider voids. r²SCAN relaxed the cells to zero pressure, though a cube keeps a shear stress of about 1 GPa, and aged them: it put a vacancy (neutral, and +2) or a proton at each O, or a hydride beside each metal atom, relaxed, undid that and relaxed again, and kept any form that was over 0.04 eV lower with no O–O or metal–metal bond. A wider search can still find lower ones. A sputtered or ALD film isn't made so, and its structure may differ.", "known_errors": "Against PySCF's r²SCAN with all electrons in 11 small molecules, the gradients at In, Ga and Zn were on average 10 to 12% too small with the usual potentials, and 2 to 4% with semicore ones, which free the next s and p shells. With either they were about 4% too small at O, and 3% too large at H. In four cells of amorphous InGaZnO₄, semicore potentials raised In's by 10%, Ga's by 9% and Zn's by 4%. No value here is corrected for that. In five defects' cells with the usual potentials, a cutoff of 600 eV or four k-points moved an element's in r²SCAN by under 1% on average. No larger cell was tried, and no second code has repeated a film.", "lab_check": "Against seven measured couplings of Zn, Ga and O in crystalline oxides and hydroxides, r²SCAN's median miss was 20%, which misses our bar of 15%, LAK's 20% and HSE06's 18%. r²SCAN's were 20 to 26% too small at three Ga, 43% at the one Zn, and up to 17% too large at three O. With semicore potentials, which we tried afterwards, its median miss was 18%. We found none at In or H, or in a film.", "series": "Quadrupole couplings: added H atoms in amorphous InGaZnO₄ of low density (4.75 g/cm³)", "cell": {"name": "cell 4, site 166", "atoms_with_no_defect": "In24 Ga24 Zn24 O96", "side_Å": 13.71, "film's_density_g/cm³": 4.75}, "charge": "−1", "hydrogen_is": "H on metal", "atoms_within_4_Å_of_the_defect_or_described_below,_by_their_numbers_in_this_cell,_xyz_in_Å": "H 168: 0.00 0.00 0.00; Zn 58: -1.46 -0.50 0.17; In 19: 2.07 -1.31 -0.49; Zn 49: 1.21 1.76 -1.58; O 108: 2.14 -0.96 1.49; O 166: 1.51 2.39 0.38; O 126: -2.20 -1.01 -1.56; O 118: 0.87 -1.96 -2.09; Zn 63: 2.33 1.05 1.58; O 164: -0.27 1.38 -2.70; O 113: 2.53 0.33 -1.66; In 3: -0.63 -0.70 -2.95; O 119: -2.76 -1.06 1.36; O 80: -1.06 2.56 2.34; Zn 69: 0.19 3.58 1.29; O 94: 1.61 1.25 3.33", "about_this_form": ["A wider search in r²SCAN has since found a lower form at this site and charge.", "This form came from a search for H on metal, which usually isn't the lowest at this charge: in r²SCAN a hydroxyl beside a metal–metal bond is often lower.", "The film doesn't go back once this defect is undone, so its changes include a lasting rearrangement."], "nuclei": [{"nucleus": "²H of atom 168", "is": "an H on metal", "neighbours_(and_how_many_O_each_metal_has)": "Zn at 1.55 Å (2 O); nearest O at 2.78 and 2.85 Å", "C_Q_MHz": {"r²SCAN": 0.073, "LAK": 0.076, "HSE06": 0.074}, "η": {"r²SCAN": 0.08, "LAK": 0.07, "HSE06": 0.08}}, {"nucleus": "¹⁷O of atom 108", "is": "the most changed O within 4 Å", "neighbours_(and_how_many_O_each_metal_has)": "Ga at 1.99 Å (5 O), In at 2.01 Å (4 O), Zn at 2.02 Å (4 O)", "from_the_defect_Å": 2.78, "in_the_perfect_film": "Zn at 1.86 Å (3 O), Zn at 2.03 Å (4 O), In at 2.03 Å (4 O)", "moved_from_there_Å": 1.79, "in_the_perfect_film_in_r²SCAN": {"C_Q_MHz": 5.25, "η": 0.74}, "C_Q_MHz": {"r²SCAN": -3.56, "LAK": -3.25, "HSE06": -3.78}, "η": {"r²SCAN": 0.79, "LAK": 0.82, "HSE06": 0.74}}, {"nucleus": "⁶⁷Zn of atom 58", "is": "the nearest metal to an H on metal", "neighbours": "O at 1.85 and 1.96 Å; H at 1.55 Å; nearest metal In at 3.24 Å", "from_the_defect_Å": 1.55, "in_the_perfect_film": "O at 1.86, 1.87 and 1.96 Å; nearest metal In at 3.34 Å", "moved_from_there_Å": 0.4, "in_the_perfect_film_in_r²SCAN": {"C_Q_MHz": 49.5, "η": 0.45}, "C_Q_MHz": {"r²SCAN": 53.4, "LAK": 53.6, "HSE06": 54.4}, "η": {"r²SCAN": 0.64, "LAK": 0.61, "HSE06": 0.68}}], "other_atoms_within_4_Å": {"columns": "the atom (and its neighbours), its distance from the defect in Å, C_Q in MHz in the perfect film in r²SCAN, the same here in r²SCAN, LAK and HSE06, and η here in r²SCAN", "rows": ["In 19 (4 O) 2.50 170 -354 -349 -377 0.16", "Zn 49 (4 O) 2.66 -20.5 -19.3 -19.5 -20.1 0.73", "O 166 (GaZn3) 2.85 -1.52 -1.21 -1.15 -1.31 0.28", "O 126 (InGaZn) 2.88 4.88 4.13 3.70 4.32 0.66", "O 118 (In2Ga) 3.00 4.94 5.36 5.02 5.58 0.39", "Zn 63 (4 O) 3.01 -16.5 17.8 18.2 18.2 0.35", "O 164 (In2Zn) 3.04 5.42 5.44 4.97 5.66 0.53", "O 113 (InGaZn) 3.05 4.28 4.40 4.06 4.57 0.86", "In 3 (5 O) 3.10 -174 -150 -147 -158 0.42", "O 119 (In2Zn) 3.26 5.00 4.71 4.19 5.02 0.21", "O 80 (GaZn2) 3.62 3.92 3.95 3.61 4.04 0.73", "Zn 69 (4 O) 3.81 -18.5 -17.6 -17.8 -18.6 0.89", "O 94 (InZn2) 3.90 5.52 5.69 5.15 5.91 0.32"]}, "run_times": ["r²SCAN ground state, with core levels and field gradients, in VASP, 2 runs (168 to 169 atoms): 566 to 652 s each on 16 vCPUs (AMD EPYC, Intel Xeon).", "LAK ground state, with core levels and field gradients, in VASP (169 atoms): 870 s on 16 vCPUs (AMD EPYC).", "HSE06 ground state, with core levels and field gradients, in VASP (169 atoms): 4,238 s on 16 vCPUs (AMD EPYC)."]}